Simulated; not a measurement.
{"formula": "Dy3CuGeS7", "space_group": "P6_3", "property": "phonon spectrum", "method": {"name": "harmonic phonons by finite displacements in r²SCAN", "program": "Our DFT code for the forces and phonopy 4.13 for the interpolation, with our own scripts for the force constants and sums", "known_error": "In our tests of r²SCAN on insulators without moments, the highest optical frequency at Γ, without any longitudinal shift, was typically 1.3% from the measured one (91 crystals) and the entropy at 298 K 1.2% (62), with nine in ten within about 6 and 4%, but one soft polar mode was 30% too low."}, "notes": ["The force constants are from frozen waves at 4 distinct wavevectors, on a superlattice that is at least 11 Å across.", "The LO–TO splitting is from Born charges and ε∞ found by perturbation theory in our DFT code with r²SCAN.", "The optical frequencies at Γ are without the shift of the longitudinal modes.", "The sums over the modes are given whether or not the crystal survives to each temperature, and leave out anharmonicity and thermal expansion.", "The sums also lack the part of the 4f electrons that are held in the core.", "An instability between the calculated wavevectors could be missed, as could a weak one to a uniform strain.", "The Debye temperature is that of a Debye spectrum with the same mean frequency, and can lie far from the usual one, which rests on the sound waves.", "The dispersion's lines are in the reciprocal axes of the conventional cell, and run from Γ up to the wave that doubles the primitive cell. A point with * is interpolated, which is least sure for the lowest branches, and can make a real mode imaginary. At ζ = 0 the longitudinal modes have their shift for that direction.", "Our tests of these vibrations against measurement had no crystal with a partly filled 4f shell in the core.", "The remaining notes are on the crystal's structure and ground state.", "Dy is calculated as trivalent, with its 4f electrons held in the core, so their moment and levels are left out. Its PAW file is pslibrary's, regenerated with an added f projector that was set by agreement with VASP.", "r²SCAN puts Cu's and Ag's filled d levels too high, so such a compound's gap is typically 0.6 to 1.1 eV too narrow, and can close."], "structure": {"cell": {"a": 9.822, "c": 5.837}, "sites": [["Dy", "6c", 0.1357, 0.3582, 0], ["Cu", "2a", 0, 0, 0.0665], ["Ge", "2b", "1/3", "2/3", 0.4181], ["S", "2b", "1/3", "2/3", 0.7933], ["S", "6c", 0.1013, 0.2586, 0.5451], ["S", "6c", 0.0982, 0.577, 0.2587]], "relaxed_in": "r²SCAN", "starting_structure": "a calculated one from the Materials Project"}, "values": {"has_imaginary_modes": false, "highest_frequency_cm-1": 438, "optical_frequencies_at_gamma_cm-1": [47, 71, 76, 76, 76, 76, 82, 84, 84, 85, 87, 100, 100, 102, 102, 113, 113, 114, 114, 126, 126, 126, 129, 129, 133, 144, 158, 177, 179, 179, 190, 190, 202, 204, 204, 213, 217, 217, 222, 222, 226, 226, 238, 243, 243, 243, 256, 256, 256, 258, 283, 285, 285, 298, 298, 313, 324, 333, 333, 335, 335, 370, 371, 386, 386, 398, 398, 428, 428], "highest_longitudinal_frequency_at_gamma_cm-1": 438, "frequencies_at_zone_boundary_cm-1": {"M": [44, 44, 50, 50, 70, 72, 74, 74, 78, 82, 86, 86, 87, 89, 91, 93, 96, 97, 108, 115, 118, 121, 123, 124, 125, 127, 133, 136, 146, 152, 172, 177, 182, 193, 196, 200, 200, 205, 210, 217, 217, 222, 222, 226, 227, 241, 242, 249, 249, 252, 259, 261, 280, 282, 292, 292, 295, 302, 317, 326, 331, 334, 334, 337, 371, 371, 386, 394, 398, 401, 428, 428], "A": [51, 51, 57, 57, 64, 64, 66, 66, 72, 72, 76, 76, 88, 88, 102, 102, 107, 107, 117, 117, 118, 118, 118, 118, 126, 126, 133, 133, 165, 165, 179, 179, 181, 181, 199, 199, 203, 203, 213, 213, 228, 228, 230, 230, 232, 232, 249, 249, 253, 253, 260, 260, 277, 277, 287, 287, 302, 302, 320, 320, 333, 333, 334, 334, 376, 376, 391, 391, 392, 392, 429, 429], "L": [52, 52, 57, 57, 63, 63, 68, 68, 79, 79, 82, 82, 84, 84, 100, 100, 107, 107, 114, 114, 119, 119, 123, 123, 128, 128, 131, 131, 163, 163, 180, 180, 183, 183, 195, 195, 208, 208, 216, 216, 220, 220, 228, 228, 236, 236, 245, 245, 251, 251, 261, 261, 280, 280, 287, 287, 301, 301, 321, 321, 332, 332, 334, 334, 377, 377, 391, 391, 392, 392, 428, 428]}, "dispersion_cm-1": {"(ζ, 0, 0)": {"ζ = 0": [0, 0, 0, 47, 71, 75, 75, 76, 76, 82, 84, 84, 85, 87, 100, 100, 102, 103, 113, 113, 114, 116, 126, 126, 129, 129, 133, 136, 144, 158, 177, 179, 181, 190, 190, 202, 204, 205, 213, 217, 217, 222, 225, 226, 226, 238, 243, 243, 256, 256, 256, 258, 283, 285, 285, 289, 298, 304, 313, 324, 333, 333, 335, 336, 370, 371, 387, 398, 398, 398, 428, 428], "ζ = 1/4*": [26, 27, 44, 50, 67, 72, 74, 76, 76, 81, 84, 86, 87, 90, 93, 97, 99, 101, 114, 115, 117, 118, 123, 126, 127, 128, 133, 137, 143, 155, 174, 178, 182, 191, 193, 202, 202, 203, 212, 217, 218, 221, 224, 226, 226, 239, 243, 245, 252, 255, 258, 261, 281, 284, 289, 290, 297, 303, 315, 325, 332, 333, 335, 336, 370, 371, 386, 396, 398, 400, 428, 428], "ζ = 1/2": [44, 44, 50, 50, 70, 72, 74, 74, 78, 82, 86, 86, 87, 89, 91, 93, 96, 97, 108, 115, 118, 121, 123, 124, 125, 127, 133, 136, 146, 152, 172, 177, 182, 193, 196, 200, 200, 205, 210, 217, 217, 222, 222, 226, 227, 241, 242, 249, 249, 252, 259, 261, 280, 282, 292, 292, 295, 302, 317, 326, 331, 334, 334, 337, 371, 371, 386, 394, 398, 401, 428, 428]}, "(ζ, ζ, 0)": {"ζ = 0": [0, 0, 0, 47, 71, 75, 75, 76, 76, 82, 84, 84, 85, 87, 100, 100, 102, 103, 113, 113, 114, 116, 126, 126, 129, 129, 133, 136, 144, 158, 177, 179, 181, 190, 190, 202, 204, 205, 213, 217, 217, 222, 225, 226, 226, 238, 243, 243, 256, 256, 256, 258, 283, 285, 285, 289, 298, 304, 313, 324, 333, 333, 335, 336, 370, 371, 387, 398, 398, 398, 428, 428], "ζ = 1/3*": [46, 54, 56, 56, 59, 59, 72, 79, 79, 85, 85, 85, 86, 89, 93, 93, 95, 107, 107, 110, 120, 121, 121, 123, 123, 131, 131, 135, 149, 149, 172, 179, 179, 193, 197, 197, 201, 208, 208, 216, 219, 219, 225, 225, 227, 241, 246, 247, 247, 250, 260, 260, 279, 287, 287, 296, 298, 298, 317, 326, 331, 331, 336, 336, 371, 371, 386, 397, 397, 400, 428, 428], "ζ = 1/2": [44, 44, 50, 50, 70, 72, 74, 74, 78, 82, 86, 86, 87, 89, 91, 93, 96, 97, 108, 115, 118, 121, 123, 124, 125, 127, 133, 136, 146, 152, 172, 177, 182, 193, 196, 200, 200, 205, 210, 217, 217, 222, 222, 226, 227, 241, 242, 249, 249, 252, 259, 261, 280, 282, 292, 292, 295, 302, 317, 326, 331, 334, 334, 337, 371, 371, 386, 394, 398, 401, 428, 428]}, "(0, 0, ζ)": {"ζ = 0": [0, 0, 0, 47, 74, 75, 75, 76, 76, 82, 84, 84, 85, 87, 100, 100, 102, 102, 113, 113, 114, 114, 126, 126, 126, 129, 129, 136, 147, 158, 179, 179, 190, 190, 202, 204, 204, 206, 216, 217, 217, 222, 222, 226, 226, 243, 243, 243, 246, 256, 256, 258, 278, 283, 285, 285, 298, 298, 313, 328, 333, 333, 335, 335, 371, 371, 387, 387, 398, 398, 428, 438], "ζ = 1/4*": [36, 37, 51, 59, 64, 64, 67, 67, 76, 78, 79, 80, 84, 87, 100, 102, 104, 107, 114, 117, 118, 121, 125, 126, 127, 127, 128, 134, 156, 159, 173, 185, 187, 188, 196, 202, 203, 208, 210, 217, 221, 221, 226, 226, 229, 242, 245, 249, 249, 251, 257, 267, 276, 278, 281, 294, 295, 301, 316, 325, 333, 333, 334, 335, 373, 375, 387, 389, 395, 396, 428, 435], "ζ = 1/2": [51, 51, 57, 57, 64, 64, 66, 66, 72, 72, 76, 76, 88, 88, 102, 102, 107, 107, 117, 117, 118, 118, 118, 118, 126, 126, 133, 133, 165, 165, 179, 179, 181, 181, 199, 199, 203, 203, 213, 213, 228, 228, 230, 230, 232, 232, 249, 249, 253, 253, 260, 260, 277, 277, 287, 287, 302, 302, 320, 320, 333, 333, 334, 334, 376, 376, 391, 391, 392, 392, 429, 429]}}, "density_of_states": {"bin_width_cm-1": 25, "percent_of_modes": [0, 2, 8, 11, 11, 7, 3, 8, 9, 8, 5, 7, 4, 6, 2, 6, 0, 3]}, "mean_frequency_cm-1": 203, "mean_frequency_by_element_cm-1": {"Dy": 99, "Cu": 146, "Ge": 217, "S": 254}, "debye_temperature_of_the_mean_frequency_K": 390, "widest_gap_cm-1": 33, "branch_groups": [{"branches": 30, "range_cm-1": [0, 166], "kinetic_energy_percent": {"Dy": 55, "S": 17, "Cu": 16, "Ge": 12}}, {"branches": 22, "range_cm-1": [172, 267], "kinetic_energy_percent": {"S": 91}}, {"branches": 6, "range_cm-1": [276, 304], "kinetic_energy_percent": {"S": 94}}, {"branches": 6, "range_cm-1": [313, 337], "kinetic_energy_percent": {"S": 83, "Cu": 16}}, {"branches": 2, "range_cm-1": [370, 377], "kinetic_energy_percent": {"S": 99}}, {"branches": 4, "range_cm-1": [386, 401], "kinetic_energy_percent": {"S": 71, "Ge": 28}}, {"branches": 2, "range_cm-1": [428, 438], "kinetic_energy_percent": {"S": 70, "Ge": 30}}], "zero_point_energy_meV_per_atom": 37.8, "vibrational_free_energy_meV_per_atom": {"50 K": 37, "100 K": 34, "200 K": 17, "298 K": -11, "600 K": -136, "1000 K": -360}, "vibrational_entropy_J_per_K_mol_atoms": {"50 K": 3.4, "100 K": 10.2, "200 K": 22.2, "298 K": 30.8, "600 K": 47.4, "1000 K": 59.9}, "isochoric_heat_capacity_J_per_K_mol_atoms": {"50 K": 6.4, "100 K": 13.6, "200 K": 20.4, "298 K": 22.6, "600 K": 24.3, "1000 K": 24.7}, "isochoric_specific_heat_at_298_K_J_per_g_K": 0.32, "mean_on_site_force_constant_N_per_m": {"Dy": 115, "Cu": 111, "Ge": 273, "S": 136}, "rms_displacement_along_one_axis_at_298_K_Å": {"Dy": 0.089, "Cu": 0.109, "Ge": 0.081, "S": 0.088}, "rms_displacement_along_one_axis_at_0_K_Å": {"Dy": 0.036, "Cu": 0.049, "Ge": 0.039, "S": 0.05}, "rms_displacement_by_axis_at_298_K_Å": {"Dy": {"c": 0.098, "perpendicular to c": 0.085}, "Cu": {"c": 0.141, "perpendicular to c": 0.089}, "Ge": {"c": 0.074, "perpendicular to c": 0.084}, "S": {"c": 0.094, "perpendicular to c": 0.085}}}, "ground_state": {"method": "r²SCAN", "program": "our DFT code", "energy_above_hull_meV_per_atom": 0, "magnetic_order_without_4f_moments": "none"}, "notes_on_the_results": {"notes": ["The zone's boundary is listed only where a wave doubles the cell. The softest mode there has 70% of its kinetic energy on Dy and 19% on S, and moves the atoms mostly perpendicular to c. Dy moves furthest."]}, "run_times": {"this_property": ["Our DFT code, r²SCAN single point (24 atoms, 72 k-points): 69 s on 4 vCPUs (AMD EPYC).", "Our DFT code, r²SCAN single point, 108 runs: from 30 s (24 atoms, 72 k-points) to 2.7 min (48 atoms, 36 k-points) on 16 vCPUs, summing to 2.2 h.", "Our DFT code, r²SCAN DFPT permittivity and Born charges with their ground state (24 atoms, 45 k-points, 288-point k-mesh for the field's response in a reduced basis): 14 min on 16 vCPUs (AMD EPYC).", "phonopy, phonon spectrum and thermal properties from given force constants (24 atoms): 5 s on 4 vCPUs (AMD EPYC).", "phonopy, phonon density of states from given force constants (24 atoms): 3 s on 4 vCPUs (AMD EPYC).", "phonopy, phonon dispersion from given force constants (24 atoms): 2 s on 4 vCPUs (AMD EPYC).", "Together these used 39 vCPU-hours."]}}